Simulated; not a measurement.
{"material": "amorphous SiO₂/largely crystalline HfO₂ with an oxide layer of 75% Ag and 25% B", "family": "dipole layers between amorphous silica and largely crystalline hafnia", "design": {"dopant": "B", "codopant": "Ag", "share": 75}, "added_cations_1e14_per_cm2": {"Ag": 5.44, "B": 1.81}, "method": "Learned potentials made this structure. NEP89 quenched the two films, and PET-MAD relaxed them, and then, with every mass set to 25 u, melted the middle of the stack at 5000 K, held it at 3200 K for 4.5 ps, cooled it to 1400 K in 9 ps and then to 100 K, and relaxed it. r²SCAN at 500 eV (PAW, Γ point, dipole correction) then relaxed it for up to 12 steps, towards 0.12 eV/Å. Atoms tagged 0 stayed where the potentials put them, and those tagged 2 moved as one body. The undoped stacks' and crystalline oxides' values were calculated beforehand in the DFT code, with the same PAW files. A threshold shift is the vacuum step of a blank, which is the same stack with a layer of HfO₂, less this stack's.", "check_against_measurements": "This method missed its check: for six elements, differences between mean shifts were 0.32 V off, where 0.25 was allowed and predicting no change gives 0.44. That supports a large change's direction, and not its size. The other quantities are unchecked. No measured shift was compared for Ag. No measured shift was compared for B.", "limits": "There is no silicon channel, gate metal or fixed charge, and the layer was put at the interface by hand. The potentials have no explicit long-range electrostatics. PET-MAD's energies favour large dipoles more than r²SCAN's do, so it probably exaggerates differences between layers. The slab's free faces can set its gap. The melt's height is fixed by an assumed volume for each oxide, which the added thickness mostly repeats.", "note": "This is one small glass. Its step scatters from glass to glass by 0.6 to 1.2 V, depending on the layer, so only the mean of many is a prediction. A state's shares are as the DFT code divides it among the atoms, and another division would give other shares.", "zero_of_the_shifts": "The blank only adds HfO₂ to HfO₂, which should shift nothing, yet its vacuum step lies 0.26 ± 0.05 V from that of the stack with no layer, for an unknown cause. So the zero of these shifts is unsure by about that much, and those from the blank were mostly more negative than the measured ones.", "threshold_shift_of_all_cells_V": {"mean": -0.777, "standard_error": 0.094, "cells": 124, "mean_from_the_stack_with_no_layer": -0.51}, "r2SCAN": {"vacuum_step_hafnia_less_silica_eV": -2.845, "slab_gap_eV": 2.3, "highest_filled_state_shares": {"O": 0.93, "Si": 0.05, "Hf": 0.0, "Ag": 0.02, "B": 0.0}, "lowest_empty_state_shares": {"O": 0.39, "Si": 0.02, "Hf": 0.03, "Ag": 0.54, "B": 0.02}, "threshold_shift_V": 1.847, "largest_force_left_eV_per_angstrom": 0.089, "dopants": {"Ag": {"effective_coordination_number": 2.81, "oxygen_bond_angstrom": 2.279, "share_of_its_oxygens_on_Si": 0.31, "share_of_its_oxygens_on_Hf": 0.69}, "B": {"effective_coordination_number": 2.96, "oxygen_bond_angstrom": 1.376, "share_of_its_oxygens_on_Si": 0.0, "share_of_its_oxygens_on_Hf": 0.83}}, "Si_O_Si_bridges": 48, "oxygens_on_one_Si": 1, "O_O_bonds": 0}, "structure_from_the_learned_potentials": {"cell_angstrom": [10.5, 10.5, 29.0], "elements": "O O Si Si Si Si O Si O O O Si O O O O O O O O Si Si Si Si O O O O O O O Si O O O O O O Si O Si O O O Si Si Si Si O O Si Si Si O O O Si O O O O O O Si Si Si O O O O O O Hf O O O Hf O Hf O O Hf Hf O Hf O O O O Hf O Hf Hf O O O O O O O O O O O O O O O O Hf O O Hf Hf O Hf O O O O Hf Hf Hf O Hf Hf Hf Hf O O O O O O Hf O O O O Hf Hf O O Hf O Ag Ag Ag O O Ag B O B O Ag Ag O", "tags": "01000011111001110101001001000010001001101101101111101111101100010011000011211122222122212221112211222121211111121222211212121221121122211211212111111111111111", "positions_angstrom": [[1.488, 1.186, 7.1], [3.66, 1.473, 10.014], [5.208, 3.607, 6.444], [2.001, 6.512, 8.665], [0.108, 1.765, 7.794], [2.524, 10.424, 6.874], [10.204, 3.166, 11.34], [8.293, 1.391, 13.095], [3.265, 3.193, 11.837], [3.903, 0.503, 12.409], [7.043, 2.251, 12.407], [10.142, 4.735, 8.094], [2.964, 9.984, 8.393], [9.878, 0.127, 10.027], [4.659, 9.555, 10.366], [7.687, 10.424, 13.558], [0.076, 7.246, 5.3], [8.565, 7.992, 12.696], [6.92, 10.474, 6.313], [5.812, 8.921, 12.696], [5.449, 0.636, 6.646], [6.545, 5.991, 6.586], [3.966, 4.638, 11.62], [3.738, 6.014, 6.309], [5.057, 3.62, 8.06], [6.486, 3.718, 10.155], [7.717, 6.801, 5.83], [5.443, 2.107, 5.967], [2.614, 6.814, 5.476], [1.752, 9.341, 5.942], [2.246, 7.162, 10.127], [5.653, 4.68, 9.124], [9.348, 0.839, 7.285], [1.266, 7.563, 7.669], [9.502, 8.086, 10.289], [9.539, 5.99, 7.274], [3.376, 6.123, 7.894], [3.333, 8.384, 12.339], [9.412, 4.495, 11.0], [9.103, 8.836, 6.415], [4.454, 9.511, 11.97], [0.452, 2.039, 9.332], [10.342, 3.314, 7.314], [9.517, 1.04, 12.168], [6.738, 3.713, 11.761], [9.23, 7.217, 6.23], [3.021, 1.606, 11.498], [7.428, 9.208, 12.502], [4.431, 5.15, 10.14], [9.15, 4.576, 9.391], [10.495, 1.528, 10.868], [4.172, 0.146, 9.272], [2.318, 7.256, 11.741], [8.049, 4.612, 11.919], [10.094, 5.865, 11.53], [0.863, 7.765, 12.324], [9.84, 7.441, 11.736], [7.96, 9.428, 8.51], [1.483, 1.198, 11.56], [7.558, 9.723, 10.994], [6.523, 4.466, 6.018], [3.907, 4.44, 5.881], [3.986, 0.092, 6.127], [8.763, 9.509, 9.921], [1.427, 7.761, 6.052], [8.323, 10.082, 7.083], [5.407, 4.455, 12.454], [2.995, 5.812, 12.246], [5.176, 6.732, 6.119], [1.083, 5.178, 8.705], [6.45, 5.825, 8.236], [5.37, 0.556, 8.266], [7.518, 1.28, 19.535], [7.527, 5.246, 18.155], [7.5, 4.287, 21.877], [2.276, 5.967, 19.866], [5.567, 4.373, 18.173], [10.208, 8.664, 15.475], [7.501, 8.068, 23.256], [0.505, 6.821, 21.675], [4.0, 4.293, 21.887], [5.751, 5.403, 22.16], [3.998, 8.071, 23.262], [0.436, 5.832, 17.904], [5.751, 0.159, 22.169], [0.5, 4.292, 21.886], [9.25, 1.522, 23.649], [6.049, 2.68, 19.167], [2.249, 1.527, 23.656], [4.0, 2.823, 23.28], [5.75, 1.524, 23.646], [0.345, 7.059, 19.542], [7.549, 6.735, 19.563], [0.843, 3.544, 19.026], [2.25, 9.219, 23.693], [2.25, 3.971, 23.7], [3.66, 3.447, 18.79], [8.784, 2.182, 14.422], [9.247, 3.967, 23.698], [0.503, 9.546, 21.876], [3.993, 1.574, 21.693], [5.671, 5.612, 20.034], [2.249, 6.776, 23.64], [6.053, 8.01, 19.158], [7.499, 1.569, 21.691], [9.305, 5.569, 20.096], [9.476, 3.389, 16.638], [5.862, 8.778, 16.162], [9.045, 7.881, 19.04], [4.127, 6.995, 19.526], [8.95, 2.708, 19.313], [3.988, 6.822, 21.676], [0.079, 2.242, 15.45], [0.502, 8.069, 23.261], [5.752, 9.215, 23.688], [2.25, 0.165, 22.174], [7.5, 9.542, 21.87], [0.475, 0.383, 14.965], [4.076, 0.564, 17.857], [3.999, 9.546, 21.877], [2.217, 10.004, 17.991], [0.5, 2.822, 23.281], [4.181, 1.669, 19.539], [9.252, 6.772, 23.628], [0.317, 1.672, 19.536], [9.25, 5.403, 22.16], [2.25, 5.409, 22.165], [5.595, 9.561, 17.898], [5.687, 0.292, 20.063], [5.753, 3.969, 23.699], [1.81, 3.177, 16.526], [2.274, 0.75, 19.889], [5.748, 6.775, 23.627], [0.502, 1.574, 21.694], [7.5, 2.82, 23.277], [1.181, 8.726, 19.063], [9.295, 0.338, 20.092], [9.249, 9.212, 23.686], [4.052, 5.819, 17.919], [9.454, 4.359, 18.302], [9.252, 0.159, 22.17], [1.917, 9.362, 16.078], [7.499, 6.816, 21.673], [2.244, 4.684, 17.974], [0.627, 0.852, 17.744], [7.174, 3.137, 15.463], [3.905, 8.497, 15.217], [7.958, 8.745, 15.532], [5.505, 3.995, 16.304], [7.273, 0.192, 17.914], [4.502, 5.04, 14.66], [0.664, 9.642, 15.455], [2.345, 5.277, 15.756], [1.797, 4.053, 15.437], [3.72, 8.623, 18.459], [9.381, 9.667, 17.668], [0.942, 6.901, 15.454], [1.081, 3.623, 14.376]]}, "structure_after_r2SCAN": {"cell_angstrom": [10.5, 10.5, 29.0], "elements": "O O Si Si Si Si O Si O O O Si O O O O O O O O Si Si Si Si O O O O O O O Si O O O O O O Si O Si O O O Si Si Si Si O O Si Si Si O O O Si O O O O O O Si Si Si O O O O O O Hf O O O Hf O Hf O O Hf Hf O Hf O O O O Hf O Hf Hf O O O O O O O O O O O O O O O O Hf O O Hf Hf O Hf O O O O Hf Hf Hf O Hf Hf Hf Hf O O O O O O Hf O O O O Hf Hf O O Hf O Ag Ag Ag O O Ag B O B O Ag Ag O", "tags": "01000011111001110101001001000010001001101101101111101111101100010011000011211122222122212221112211222121211111121222211212121221121122211211212111111111111111", "positions_angstrom": [[1.488, 1.186, 7.1], [3.671, 1.47, 10.027], [5.208, 3.607, 6.444], [2.001, 6.512, 8.665], [0.108, 1.765, 7.794], [2.524, 10.424, 6.874], [10.255, 3.173, 11.345], [8.242, 1.396, 13.058], [3.272, 3.183, 11.86], [3.91, 0.489, 12.418], [6.99, 2.212, 12.344], [10.142, 4.735, 8.094], [2.964, 9.984, 8.393], [9.896, 0.102, 10.068], [4.654, 9.544, 10.361], [7.669, 10.423, 13.537], [0.076, 7.246, 5.3], [8.562, 7.992, 12.693], [6.92, 10.474, 6.313], [5.81, 8.907, 12.681], [5.449, 0.636, 6.646], [6.545, 5.991, 6.586], [3.976, 4.625, 11.626], [3.738, 6.014, 6.309], [5.057, 3.62, 8.06], [6.503, 3.725, 10.138], [7.717, 6.801, 5.83], [5.443, 2.107, 5.967], [2.614, 6.814, 5.476], [1.752, 9.341, 5.942], [2.25, 7.15, 10.133], [5.653, 4.68, 9.124], [9.348, 0.839, 7.285], [1.266, 7.563, 7.669], [9.493, 8.07, 10.284], [9.539, 5.99, 7.274], [3.376, 6.123, 7.894], [3.33, 8.38, 12.343], [9.429, 4.479, 11.003], [9.103, 8.836, 6.415], [4.453, 9.502, 11.959], [0.44, 2.023, 9.334], [10.342, 3.314, 7.314], [9.51, 1.078, 12.186], [6.734, 3.702, 11.739], [9.23, 7.217, 6.23], [3.031, 1.599, 11.507], [7.422, 9.198, 12.481], [4.429, 5.136, 10.146], [9.156, 4.57, 9.399], [10.508, 1.522, 10.875], [4.172, 0.146, 9.272], [2.322, 7.244, 11.743], [8.068, 4.554, 11.938], [10.08, 5.86, 11.542], [0.863, 7.752, 12.324], [9.839, 7.435, 11.731], [7.96, 9.428, 8.51], [1.493, 1.186, 11.57], [7.562, 9.726, 10.984], [6.523, 4.466, 6.018], [3.907, 4.44, 5.881], [3.986, 0.092, 6.127], [8.772, 9.503, 9.917], [1.427, 7.761, 6.052], [8.323, 10.082, 7.083], [5.421, 4.451, 12.448], [3.014, 5.809, 12.262], [5.176, 6.732, 6.119], [1.083, 5.178, 8.705], [6.45, 5.825, 8.236], [5.37, 0.556, 8.266], [7.452, 1.443, 19.524], [7.464, 5.399, 18.138], [7.436, 4.462, 21.872], [2.218, 6.101, 19.872], [5.506, 4.532, 18.147], [10.186, 8.845, 15.419], [7.437, 8.243, 23.251], [0.441, 6.996, 21.67], [3.936, 4.468, 21.882], [5.687, 5.579, 22.155], [3.934, 8.246, 23.257], [0.372, 5.978, 17.885], [5.687, 0.335, 22.164], [0.436, 4.467, 21.881], [9.186, 1.697, 23.644], [5.982, 2.838, 19.15], [2.185, 1.702, 23.651], [3.936, 2.998, 23.275], [5.686, 1.699, 23.641], [0.292, 7.19, 19.532], [7.491, 6.883, 19.55], [0.771, 3.69, 18.997], [2.186, 9.394, 23.688], [2.186, 4.147, 23.694], [3.596, 3.591, 18.756], [8.666, 2.239, 14.388], [9.183, 4.142, 23.693], [0.439, 9.721, 21.871], [3.929, 1.749, 21.688], [5.612, 5.771, 20.033], [2.185, 6.952, 23.635], [6.003, 8.15, 19.122], [7.435, 1.744, 21.686], [9.238, 5.708, 20.088], [9.4, 3.527, 16.604], [5.782, 8.947, 16.143], [8.992, 8.045, 19.083], [4.062, 7.143, 19.51], [8.884, 2.86, 19.278], [3.924, 6.997, 21.671], [-0.026, 2.442, 15.342], [0.438, 8.244, 23.256], [5.688, 9.39, 23.683], [2.186, 0.34, 22.169], [7.436, 9.717, 21.865], [0.466, 0.584, 14.993], [4.016, 0.72, 17.86], [3.935, 9.722, 21.871], [2.166, 10.152, 18.01], [0.436, 2.997, 23.276], [4.123, 1.828, 19.526], [9.188, 6.947, 23.623], [0.252, 1.828, 19.534], [9.186, 5.578, 22.155], [2.186, 5.584, 22.16], [5.534, 9.712, 17.88], [5.628, 0.456, 20.064], [5.689, 4.144, 23.694], [1.713, 3.332, 16.486], [2.216, 0.903, 19.903], [5.684, 6.95, 23.622], [0.438, 1.749, 21.689], [7.436, 2.995, 23.272], [1.162, 8.838, 19.081], [9.222, 0.505, 20.096], [9.185, 9.388, 23.681], [3.989, 5.975, 17.91], [9.382, 4.505, 18.259], [9.188, 0.334, 22.164], [1.878, 9.537, 16.097], [7.435, 6.991, 21.667], [2.176, 4.822, 17.946], [0.553, 0.946, 17.794], [7.032, 3.192, 15.38], [3.84, 8.725, 15.127], [7.912, 8.876, 15.509], [5.45, 4.144, 16.288], [7.21, 0.356, 17.907], [4.451, 5.268, 14.654], [0.636, 9.824, 15.454], [2.298, 5.433, 15.758], [1.717, 4.228, 15.414], [3.679, 8.782, 18.467], [9.308, 9.802, 17.648], [0.953, 7.087, 15.35], [0.998, 3.852, 14.333]]}, "run_times": ["melt and quench of 2 cells with the learned potential PET-MAD, 64 runs (158 atoms): 3,214 to 6,331 s each on 4 vCPUs (AMD EPYC, Intel Xeon).", "r²SCAN relaxation, 126 runs (158 atoms): 135 to 856 s each on 16 vCPUs (AMD EPYC, Intel Xeon).", "HSE06 single point, 4 runs (158 atoms): 378 to 540 s each on 16 vCPUs (AMD EPYC)."]}